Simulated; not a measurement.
{"subject": "In₂O₃ with Cl on 4.17% of the O sites (1.9×10²¹ cm⁻³)", "series": ["Dopants on 4.17% of the O sites of In₂O₃ (1.9×10²¹ cm⁻³)", "Cl on O in In₂O₃"], "host": {"name": "In₂O₃", "space_group": "Ia-3", "conventional_vectors_ang": {"a": [0.0, 0.0, -10.157], "b": [0.0, 10.157, 0.0], "c": [10.157, 0.0, 0.0]}, "about": "Its lattice was relaxed beforehand in our DFT code, with r²SCAN.", "conduction_edge_at": "Γ", "valence_edge_at": "0.19 of the way from Γ to H"}, "cell": {"about": "One neutral dopant in a periodic cell with the undoped lattice, so the dopants form an ordered array, all of them substitutional, with no pairs, clusters or compensating defects. It doesn't show whether so much can be dissolved, or how much of it would be active in a real sample. In particular, one neutral dopant can't form a negative DX centre by taking another's electron.", "formula": "In16O23Cl", "nearest_dopants_apart_ang": 8.8, "vectors_ang": [[-5.078, 5.078, 5.078], [5.078, -5.078, 5.078], [5.078, 5.078, -5.078]]}, "structure": {"method": "r²SCAN in VASP 6.6.1 (our patched build), on a k-mesh of 3×3×3, through Γ, with our own optimiser. PBEsol first relaxed 6 starts with no symmetry in a cell of 80 atoms: the dopant on its site, with its neighbours moved out or in, with a bond broken in either of two ways, and shaken. r²SCAN then relaxed the lowest few there, each with the symmetry that it nearly had, and the best once more with no symmetry and a bond stretched. The lowest, and up to three others that might be lower at this concentration, were then relaxed in this cell. A form with less symmetry is taken only if it's lower by about 0.03 eV. In r²SCAN, a dopant whose valence differs from the replaced atom's began with a moment, and unless one is given lost it, or was lower without it. A hybrid's own relaxation, which wasn't run, might trap a carrier that this leaves free.", "site": "O site, beside 4 In", "point_group": "1", "keeps_the_site's_symmetry": true, "dopant's_move_ang": 0.3, "bonds_ang": ["In 2.398", "In 2.499", "In 2.514", "In 2.662"], "the_replaced_atom's_bonds_ang": ["In 2.135", "In 2.183", "In 2.205", "In 2.228"], "atoms_near_the_dopant_ang": ["Cl 0.000 0.000 0.000", "In -0.954 1.033 1.942", "In -0.825 -1.868 -1.441", "In 1.949 0.656 -1.445", "In 1.477 -1.729 1.384", "O -1.813 2.037 0.202", "O 0.563 -0.681 -2.660", "O 0.604 -0.316 2.842", "O 2.866 -0.651 0.177", "O 0.603 -2.948 -0.236", "O 0.647 2.107 -2.228", "O -2.228 -0.375 -2.211", "O -2.169 -0.661 2.468", "O -2.145 -2.614 0.155", "O 0.500 2.496 2.491", "O 2.872 2.115 -0.280", "In -0.799 0.855 -3.420", "In -0.798 3.415 -1.199", "In -3.321 1.183 -1.188", "O 0.192 -3.095 2.528", "O -2.101 2.402 -2.594", "In 2.027 3.416 1.293"]}, "lattice_strain": {"method": "r²SCAN in VASP 6.6.1 (our patched build): the doped cell's stress, less the undoped cell's and corrected for the plane waves' cutoff and the forces left on its atoms, over the host's stiffness. This is the strain that would free the cell, to first order, averaged over the dopant's orientations. It includes the free carriers' own effect. The bands below are at the undoped lattice, and the gap's further change is the undoped host's under this strain, in r²SCAN.", "known_error": "Against measured lattices, for 17 dopants in Si, Ge, diamond, GaAs, GaSb and two oxides, the median error in the strain over the dopants' density was 0.25 Å³, or 9%, with every sign right, which passed our check. In those oxides, Nb's in SrTiO₃ was 1% too large, and Sn's in In₂O₃ 37% too small. It has no layered host.", "mean_linear_strain_percent": 1.099, "linear_strain_over_the_dopants'_density_ang3": 5.76, "gap's_further_change_eV": -0.187}, "bands": {"method": "Each method is a self-consistent run in VASP 6.6.1 (our patched build) on the structure above, with a Gaussian smearing of 0.08 eV and no spin–orbit coupling. Our own script unfolds its orbitals by projecting them on the host's Bloch states. A doped cell's band edge is where most of the weight of the host's edge state has gone, so the dopant's own states may lie in the gap beyond it. Where the dopant splits degenerate states, an edge or valley is the mean of those that fold onto one k-point of the cell. Changes are from the same cell with no dopant, and an edge's own shift is against the mean potential at the cores of the host's atoms beyond the dopant's neighbours. A share on an atom is that of the weight within all the atoms' spheres. Carriers count as free where over half of their orbital (or 35%, if that gives a whole number of them) lies on the host's few states nearest the edge, or nearly all on its nearest dozen, and the edge itself holds some. Two filled orbitals that share one such state evenly count as one. The plane waves reach 430 eV, with the PAW files Cl_GW, In_d_GW and O_GW. The undoped host's Fermi surface for that many carriers comes from fine k-meshes of its primitive cell, in the same method, at 0 K, and gives the rigid bands' values. The unfolded band's shift and slope at one pair of k-points then give the values with the dopant, and those with the same carriers in a uniform background in its place. Those points lie away from the array's Bragg planes, on HSE06's surface for the nearest of 0.5, 1, 2 or 3 carriers in the cell. An ordered array also slows an orbital just by mixing in the host's states that it folds nearby, as a random alloy wouldn't. So the slope is divided by that which the same mixture of up to 14 of the nearest would have in the rigid bands. The Fermi level and the edges keep the array's repulsion between those states, except among nearly level ones, whose mean is taken. The optical mass is ne²/ε₀ωp², with ωp unscreened, so a measured plasma edge lies lower by about √ε∞. It has no enhancement by phonons. None of these functionals has the carriers' dynamical screening, which narrows a real doped crystal's gap, and only the hybrid has part of their exchange. The absorption edge is the lowest vertical transition that the carriers don't block, whether or not it's allowed, with no excitons or band tails. The band that holds no carriers is taken to shift as its edge does.", "known_error": "The masses missed our check against measured plasma energies: for 10 pairs of host and dopant, HSE06's median error was 32%, and the meta-GGAs' 19 to 34%. In HSE06, Mo in In₂O₃ got no mass, and counts as a miss. P in Ge was within 1%, Sn in In₂O₃ about 10% too light, C in GaAs 45% too heavy, and Nb in SrTiO₃ 65% too light. Two labs' masses for Al in ZnO themselves differ by a factor of 1.8. The rise of the absorption edge, or of the Fermi level over the valence edge, missed our check: for 10 donors in oxides and GaN, HSE06's was always above the measured one, by a median of 0.24 eV, or 82%, and the meta-GGAs' by 0.23 to 0.29 eV. It had the right order in 39 of the 41 pairs of one lab's samples that differ by over 0.05 eV. The gap's narrowing by carriers missed our check: for Si in β-Ga₂O₃ and Zn in GaAs, HSE06 gave only about 12% of that inferred from measurements, and the meta-GGAs about 5%. In our tests on F in ZnO and Al in Si, a cutoff of 620 eV with finer grids moved the meta-GGAs' change of gap, Fermi level and mass by at most 1%. For Al in 54 atoms of Si, a finer k-mesh moved HSE06's by 3%, 1% and under 1%. The array's shape matters. For 147 dopants in two shapes of cell, scaled to one concentration, r²SCAN's change of gap differed by a median of 0.012 eV (28% of it), and for one in ten by over 0.04 eV, or more than its own size. Between two shapes of cell, for 120 donors and acceptors in r²SCAN, the dopant's effect on the Fermi level differed by a median of 0.006 eV (2% of its depth), and for one in ten by over 0.04 eV (9%). Its effect on the mass differed by under 4% of the mass for nine in ten. ", "HSE06, a screened hybrid": {"k_mesh": "2×2×2, shifted off Γ", "spin": "It was run without spin.", "outcome": "Each dopant gives 1 free electron to the host's conduction band, or 1.9×10²¹ cm⁻³.", "undoped_gap_eV": 2.587, "gap_change_eV": -0.124, "conduction_edge": {"shift_eV": -0.188, "weight_kept_percent": 97, "on_the_dopant_percent": 1.7}, "valence_edge": {"shift_eV": -0.064, "weight_kept_percent": 95, "on_the_dopant_percent": 2.0, "split_between": [{"shift_eV": -0.104, "weight_percent": 15}, {"shift_eV": -0.046, "weight_percent": 76}]}, "free_electrons": {"with_the_dopant": {"fermi_level_above_the_conduction_edge_eV": 1.75, "fermi_level_above_the_valence_edge_eV": 4.213, "absorption_edge's_rise_eV": 1.647, "optical_mass_in_electron_masses": 0.431, "unscreened_plasma_energy_eV": 2.47}, "undoped_in_a_uniform_background": {"gap_change_eV": -0.203, "fermi_level_above_the_conduction_edge_eV": 1.774, "absorption_edge's_rise_eV": 1.592, "optical_mass_in_electron_masses": 0.427, "unscreened_plasma_energy_eV": 2.48}, "undoped_with_rigid_bands": {"fermi_level_above_the_conduction_edge_eV": 1.708, "absorption_edge's_rise_eV": 1.73, "optical_mass_in_electron_masses": 0.44, "unscreened_plasma_energy_eV": 2.45, "states_at_the_fermi_level_per_eV_cm3": 2.3e+21}}, "band_at_the_fermi_surface": {"slope_over_the_undoped_band's": 1.02, "with_only_the_seven_nearest_put_down_to_the_array": 1.02, "with_the_array's_own_slowing": 1.01, "weight_kept_percent": 96, "on_the_dopant_percent": 1.9, "mostly_in_its_shell": "p", "on_the_replaced_atom_when_undoped_percent": 2.0}}, "r²SCAN, a meta-GGA": {"k_mesh": "5×5×5, through Γ", "spin": "It was run without spin.", "outcome": "Each dopant gives 1 free electron to the host's conduction band, or 1.9×10²¹ cm⁻³.", "undoped_gap_eV": 1.647, "gap_change_eV": 0.039, "conduction_edge": {"shift_eV": -0.023, "weight_kept_percent": 97, "on_the_dopant_percent": 1.6}, "valence_edge": {"shift_eV": -0.061, "weight_kept_percent": 94, "on_the_dopant_percent": 1.6, "split_between": [{"shift_eV": -0.101, "weight_percent": 17}, {"shift_eV": -0.043, "weight_percent": 75}]}, "free_electrons": {"with_the_dopant": {"fermi_level_above_the_conduction_edge_eV": 1.672, "fermi_level_above_the_valence_edge_eV": 3.358, "absorption_edge's_rise_eV": 1.733, "optical_mass_in_electron_masses": 0.466, "unscreened_plasma_energy_eV": 2.38}, "undoped_in_a_uniform_background": {"gap_change_eV": -0.041, "fermi_level_above_the_conduction_edge_eV": 1.702, "absorption_edge's_rise_eV": 1.682, "optical_mass_in_electron_masses": 0.462, "unscreened_plasma_energy_eV": 2.39}, "undoped_with_rigid_bands": {"fermi_level_above_the_conduction_edge_eV": 1.691, "absorption_edge's_rise_eV": 1.713, "optical_mass_in_electron_masses": 0.462, "unscreened_plasma_energy_eV": 2.39, "states_at_the_fermi_level_per_eV_cm3": 2.4e+21}, "rigid_bands'_change_with_spin_orbit_coupling": {"fermi_level's_depth_eV": -0.002, "optical_mass_percent": 0}}, "band_at_the_fermi_surface": {"slope_over_the_undoped_band's": 0.99, "with_only_the_seven_nearest_put_down_to_the_array": 0.99, "with_the_array's_own_slowing": 0.98, "weight_kept_percent": 96, "on_the_dopant_percent": 1.8, "mostly_in_its_shell": "p", "on_the_replaced_atom_when_undoped_percent": 1.9}}, "TASK, a meta-GGA made for band gaps": {"k_mesh": "5×5×5, through Γ", "spin": "It was run without spin.", "outcome": "Each dopant gives 1 free electron to the host's conduction band, or 1.9×10²¹ cm⁻³.", "undoped_gap_eV": 2.665, "gap_change_eV": -0.032, "conduction_edge": {"shift_eV": -0.093, "weight_kept_percent": 97, "on_the_dopant_percent": 1.7}, "valence_edge": {"shift_eV": -0.061, "weight_kept_percent": 94, "on_the_dopant_percent": 1.5, "split_between": [{"shift_eV": -0.102, "weight_percent": 17}, {"shift_eV": -0.042, "weight_percent": 74}]}, "free_electrons": {"with_the_dopant": {"fermi_level_above_the_conduction_edge_eV": 1.584, "fermi_level_above_the_valence_edge_eV": 4.217, "absorption_edge's_rise_eV": 1.577, "optical_mass_in_electron_masses": 0.464, "unscreened_plasma_energy_eV": 2.38}, "undoped_in_a_uniform_background": {"gap_change_eV": -0.098, "fermi_level_above_the_conduction_edge_eV": 1.611, "absorption_edge's_rise_eV": 1.538, "optical_mass_in_electron_masses": 0.458, "unscreened_plasma_energy_eV": 2.4}, "undoped_with_rigid_bands": {"fermi_level_above_the_conduction_edge_eV": 1.593, "absorption_edge's_rise_eV": 1.618, "optical_mass_in_electron_masses": 0.46, "unscreened_plasma_energy_eV": 2.39, "states_at_the_fermi_level_per_eV_cm3": 2.4e+21}}, "band_at_the_fermi_surface": {"slope_over_the_undoped_band's": 0.99, "with_only_the_seven_nearest_put_down_to_the_array": 0.99, "with_the_array's_own_slowing": 0.98, "weight_kept_percent": 95, "on_the_dopant_percent": 1.8, "mostly_in_its_shell": "p", "on_the_replaced_atom_when_undoped_percent": 1.9}}, "LAK, a meta-GGA made for gaps and bonding": {"k_mesh": "5×5×5, through Γ", "spin": "It was run without spin.", "outcome": "Each dopant gives 1 free electron to the host's conduction band, or 1.9×10²¹ cm⁻³.", "undoped_gap_eV": 1.915, "gap_change_eV": 0.068, "conduction_edge": {"shift_eV": 0.004, "weight_kept_percent": 97, "on_the_dopant_percent": 1.6}, "valence_edge": {"shift_eV": -0.064, "weight_kept_percent": 94, "on_the_dopant_percent": 1.3, "split_between": [{"shift_eV": -0.103, "weight_percent": 18}, {"shift_eV": -0.045, "weight_percent": 74}]}, "free_electrons": {"with_the_dopant": {"fermi_level_above_the_conduction_edge_eV": 1.63, "fermi_level_above_the_valence_edge_eV": 3.614, "absorption_edge's_rise_eV": 1.718, "optical_mass_in_electron_masses": 0.466, "unscreened_plasma_energy_eV": 2.38}, "undoped_in_a_uniform_background": {"gap_change_eV": -0.014, "fermi_level_above_the_conduction_edge_eV": 1.66, "absorption_edge's_rise_eV": 1.665, "optical_mass_in_electron_masses": 0.461, "unscreened_plasma_energy_eV": 2.39}, "undoped_with_rigid_bands": {"fermi_level_above_the_conduction_edge_eV": 1.654, "absorption_edge's_rise_eV": 1.674, "optical_mass_in_electron_masses": 0.462, "unscreened_plasma_energy_eV": 2.39, "states_at_the_fermi_level_per_eV_cm3": 2.4e+21}}, "band_at_the_fermi_surface": {"slope_over_the_undoped_band's": 0.99, "with_only_the_seven_nearest_put_down_to_the_array": 0.99, "with_the_array's_own_slowing": 0.98, "weight_kept_percent": 96, "on_the_dopant_percent": 1.8, "mostly_in_its_shell": "p", "on_the_replaced_atom_when_undoped_percent": 1.9}}, "agreement": "The methods agree on the number of free carriers. At the undoped lattice the gap narrows in HSE06 and TASK, and widens in r²SCAN and LAK. Against the rigid bands', the optical mass changes by no more than 8% in HSE06, r²SCAN, TASK and LAK."}, "run_times": ["PBEsol relaxation of a doped cell in VASP, 6 runs (80 atoms): 436 to 720 s each on 8 vCPUs (AMD EPYC, Intel Xeon).", "r²SCAN relaxation of a doped cell in VASP, 3 runs (80 atoms): 1,758 to 8,212 s each on 32 vCPUs (AMD EPYC).", "r²SCAN relaxation of a doped cell in VASP (40 atoms): 2,232 s on 16 vCPUs (AMD EPYC).", "r²SCAN bands of the doped cell in VASP (40 atoms): 2,288 s on 32 vCPUs (AMD EPYC).", "r²SCAN stress of the doped cell in VASP (40 atoms): 2,041 s on 32 vCPUs (AMD EPYC).", "r²SCAN stress of the undoped cell in VASP (40 atoms): 1,062 s on 16 vCPUs (AMD EPYC).", "r²SCAN bands of the undoped cell in VASP (40 atoms): 1,130 s on 16 vCPUs (AMD EPYC).", "r²SCAN bands of the undoped cell with carriers in a uniform background in VASP (40 atoms): 519 s on 16 vCPUs (AMD EPYC).", "TASK bands of the doped cell in VASP (40 atoms): 2,974 s on 32 vCPUs (AMD EPYC).", "TASK bands of the undoped cell in VASP (40 atoms): 788 s on 16 vCPUs (AMD EPYC).", "TASK bands of the undoped cell with carriers in a uniform background in VASP (40 atoms): 1,267 s on 16 vCPUs (Intel Xeon).", "LAK bands of the doped cell in VASP (40 atoms): 1,563 s on 32 vCPUs (Intel Xeon).", "LAK bands of the undoped cell in VASP (40 atoms): 787 s on 16 vCPUs (AMD EPYC).", "LAK bands of the undoped cell with carriers in a uniform background in VASP (40 atoms): 1,095 s on 16 vCPUs (AMD EPYC).", "HSE06 bands of the doped cell in VASP (40 atoms): 1,823 s on 32 vCPUs (AMD EPYC).", "HSE06 bands of the undoped cell in VASP (40 atoms): 1,181 s on 32 vCPUs (AMD EPYC).", "HSE06 bands of the undoped cell with carriers in a uniform background in VASP (40 atoms): 1,150 s on 32 vCPUs (AMD EPYC)."]}